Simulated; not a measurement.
{"formula": "Ba3Ag11", "space_group": "Immm", "property": "relaxed structure and formation energy", "method": {"name": "r²SCAN", "program": "dft", "known_error": "On alloys and other crystals with few anions or none in our tests, it missed measured formation enthalpies by 0.05 eV per atom and volumes by 1.5% on average. Its competing phases and elements may have used any of our builds. Put on one zero, their energies agreed within 0.13 meV per atom in nine of ten, but about one magnetic run in fifty ended in another state."}, "notes": ["A learned potential took the relaxation's first steps, and DFT finished it. No distortion of lower symmetry was looked for, except any that an order of spins or orbitals brings, so the crystal may be unstable against one.", "The hull is built from a list of measured and predicted phases of these elements, in the same method. Most of those were relaxed by a learned potential and then loosely by DFT, which in a few left the potential's cell as it was.", "In our tests the cohesive energies of 22 transition metals missed by 0.4 eV per atom on average, and a compound carries its elements' errors in proportion.", "The states at the Fermi level are averaged over about 0.1 eV.", "A label such as Ba1 counts that element's sites, in the structure's order.", "The formation energy is relative to bcc Ba and fcc Ag.", "Our list of phases has no other structure of this formula, so none was compared."], "structure": {"cell": {"a": 4.757, "b": 10.166, "c": 14.067}, "sites": [["Ba", "2a", 0, 0, 0], ["Ba", "4i", 0, 0, 0.3072], ["Ag", "2d", 0.5, 0, 0.5], ["Ag", "4h", 0, 0.2103, 0.5], ["Ag", "8l", 0, 0.2791, 0.1205], ["Ag", "8l", 0, 0.3543, 0.3262]], "relaxed_in": "r²SCAN", "before_relaxation": {"source": "a calculated one from the Alexandria database", "space_group": "Immm", "cell": {"a": 4.818, "b": 10.243, "c": 14.302}, "sites": [["Ba", "2a", 0, 0, 0], ["Ba", "4i", 0, 0, 0.308], ["Ag", "2d", 0.5, 0, 0.5], ["Ag", "4h", 0, 0.2113, 0.5], ["Ag", "8l", 0, 0.2789, 0.1211], ["Ag", "8l", 0, 0.3542, 0.3253]]}}, "values": {"formation_energy_eV_per_atom": -0.179, "energy_above_hull_meV_per_atom": 21, "cohesive_energy_eV_per_atom": 2.87, "band_gap_eV": 0.0, "states_at_fermi_level_per_eV_per_atom": 0.31, "unenhanced_sommerfeld_coefficient_mJ_per_K2_per_mol_of_atoms": 0.74, "density_g_per_cm3": 7.8, "volume_Å3_per_atom": 24.3, "magnetic_order": "none", "dimensions_of_bonding": 3, "is_polar": false, "nearest_neighbours_Å": {"Ag–Ag": 2.81, "Ba–Ag": 3.31}, "neighbours": {"Ba1": "16 Ag (4 at 3.31, 8 at 3.72 and 4 at 3.79 Å)", "Ba2": "16 Ag at 3.37 to 3.87 Å", "Ag1": "8 Ag (4 at 2.81 and 4 at 3.20 Å) and 4 Ba at 3.61 Å", "Ag2": "8 Ag (2 at 2.85, 4 at 2.92 and 2 at 3.20 Å) and 4 Ba (2 at 3.45 and 2 at 3.79 Å)", "Ag3": "7 Ag (6 at 2.81 to 2.99 and 1 at 3.39 Å) and 4 Ba (1 at 3.31, 2 at 3.43 and 1 at 3.87 Å)", "Ag4": "5 Ag at 2.84 to 2.99 Å and 5 Ba (2 at 3.37, 1 at 3.61 and 2 at 3.72 Å)"}, "lowest_mixture_of_other_formulas": [{"formula": "BaAg5", "space_group": "P6/mmm", "share_of_atoms": 0.714, "formation_energy_eV_per_atom": -0.164, "structure_is_from": "the Materials Project"}, {"formula": "BaAg2", "space_group": "P6/mmm", "share_of_atoms": 0.286, "formation_energy_eV_per_atom": -0.291, "structure_is_from": "the Materials Project"}], "energy_above_that_mixture_meV_per_atom": 21}, "notes_on_the_results": {"notes": ["The BaAg₂ in the mixture lies 7 meV per atom below a measured form, which is in space group Imma (COD 2009180).", "The relaxed crystal is itself among the listed phases, one from Alexandria.", "No lower state came from starting with parallel spins."]}, "run_times": {"relaxation_and_ground_state": ["The learned potential PET-MAD, first guess at the structure, which DFT may not use (14 atoms): 22 s on 4 vCPUs (AMD EPYC).", "r²SCAN single point, 5 runs (14 atoms): from 12 s (96 k-points, light settings) to 40 s (96 k-points, spin-polarised, light settings) on 4 vCPUs, summing to 2.0 min.", "r²SCAN relaxation (14 atoms, 135 k-points, 4 steps): 27 s on 4 vCPUs (Intel Xeon 6975P-C).", "r²SCAN relaxation (14 atoms, 288 k-points, 4 steps): 4 s on one H100 GPU.", "r²SCAN single point with band energies (14 atoms, 135 k-points, bands at 148 k-points): 2.7 min on 4 vCPUs (Intel Xeon Platinum 8259CL).", "Together these used 22 vCPU-minutes and 4 s of an H100."]}}